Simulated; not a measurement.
{"property": "hyperfine couplings of a paramagnetic defect, as ESR and ENDOR would see them", "host": "rock-salt MgO", "formula": "MgO", "defect": "Hg on a site of Mg", "symbol": "Hg_Mg", "charge": 1, "spin_S": "1/2", "method": "Every coupling is calculated by DFT, and not measured, in the plane-wave PAW program VASP 6.6.1 (a patched build), with the tensors as in Szász, Hornos, Marsman and Gali (Phys. Rev. B 88, 075202). Each is under its method's name: the screened hybrid HSE06; DD-PBE0, an unscreened hybrid with a share of 1/ε∞ = 0.333 of exact exchange (with ε∞ from r²SCAN in our DFT code); the meta-GGA r²SCAN; or the GGA PBEsol. With less exact exchange a trapped carrier tends to spread further. The cell has 160 sites, on r²SCAN's lattice from our DFT code, with the Γ point alone, a cutoff of 405 eV and the PAW files Hg, Mg_pv and O. The starting structure and the spin came from an earlier search over sites, shapes and spins, in r²SCAN and HSE06 in our DFT code. HSE06 relaxed it at that spin, aiming at forces under 0.05 eV/Å. Each method was then made self-consistent at that one structure and spin, from HSE06's orbitals. The contact term includes VASP's perturbative term for the core's polarisation at O, which VASP finds with a GGA's potential in every method. It leaves out the frozen core's polarisation at Hg and Mg. The calculation is scalar-relativistic, with no spin–orbit coupling, and so has no g shift and no orbital term. It has no vibrations either. Nuclear spins, moments and abundances are from EasySpin's table, after Stone (IAEA INDC(NDS)-0658 and 0650).", "lab_check": "For nuclei other than transition-metal guests' own, the method passed its check against 73 measured couplings of 45 centres: HSE06's median error in a coupling's size was 7%, with 65 within 30%. DD-PBE0's was 7%, r²SCAN's 10% and PBEsol's 19%. HSE06's median error in 16 measured quadrupole couplings' sizes was 8%, and 58 of 71 centres had the point group of their source's model. Signs weren't checked, and many of the measured values were read from abstracts or from others' tables. Another 8 measured centres have no finished calculation.", "known_error": "In tests in HSE06 on a few centres, the largest coupling of the atom with the most spin changed by up to 7% in a cell twice as large (5 centres, in SiC, AlN, Si₃N₄ and HfO₂), by up to 3% with a higher cutoff and finer grids (9 centres), and by under 1% when relaxed further (10). In the first two of those tests, weaker couplings changed by up to 11% and 6%. All of those were at the Γ point. For five more centres in smaller cells of InGaZnO₄, In₂O₃ and ZnO, three of them at a mean-value point, the higher cutoff and finer grids changed none by over 4%. In narrower gaps the spin reaches further, and the errors are larger: for Se⁺ in Si, in PBEsol, 512 sites on a mesh changed the nearest Si's coupling by about 20%, and a weaker one by over a factor of two. Each PAW file was tested on a few small radicals or free ions, against all-electron X2C in PySCF in the same functional, with the coupling's operator by our own code. Each isotope below has VASP's error in a for the worst test with s-like spin, and for the worst with pure p or d spin, whose a comes from polarisation alone, where there was such a test. Those errors are percentages of the all-electron HSE06 value, and a positive one lies on the side away from zero. With p or d spin, much of r²SCAN's and PBEsol's difference from HSE06 in a is this error in the core's treatment, so b and the atoms' spins compare the functionals more fairly. The field gradients weren't tested in that way. Quadrupole couplings of B, Zn, Ga, Ge and In may be somewhat off. Searching 47 defects again, with three times the random moves, found a state that was over 0.1 eV lower at 5 of their 154 stable charges (3%), all in oxides.", "definitions": "Couplings are for H = S·A·I, with the state's whole spin S, and include the sign of the isotope's magnetic moment. The isotropic part a is the contact term. The axial part b is half of the dipolar principal value of largest size, so an axial tensor has a + 2b along its axis and a − b across it. At g = 2, 28.0 MHz splits a line by 1 mT. Vzz is the electric field gradient's principal value of largest size, and η is |Vxx − Vyy|/|Vzz|. In the methods other than HSE06, b and Vzz are from the principal values whose axes lie nearest to HSE06's. An atom's spin is the net spin, in electrons, of all the space that is nearer to it than to any other atom, so a vacancy's is shared among its neighbours. The parts by angular momentum are those within its PAW sphere, which misses much of a diffuse orbital and can take in some of a neighbour's. Places are in Å from the defect's middle. They and the axes are in the Cartesian frame of the primitive cell below. A small v is a vacancy.", "notes": ["The a of Hg is rough here, as it leaves out the core's polarisation. VASP's term for that is 29% of it in HSE06, 26% of it in DD-PBE0, 39% of it in r²SCAN and 68% of it in PBEsol."], "structure_in_HSE06": {"in_words": "One Hg lies on a 6-fold site of Mg, with 6 O at 2.17 to 2.29 Å.", "atoms_as_element_x_y_z_spin": ["Hg 0.00 0.00 0.00 0.23", "O 0.00 2.17 0.00 0.18", "O 0.00 -2.17 0.00 0.18", "O -2.17 0.00 0.00 0.18", "O 2.17 0.00 0.00 0.18", "O 0.00 0.00 2.29 -0.02", "O 0.00 0.00 -2.29 -0.02"]}, "spin_on_all_atoms_by_element": {"HSE06": {"Hg": 0.23, "Mg": 0.0, "O": 0.77}, "DD-PBE0": {"Hg": 0.24, "Mg": -0.01, "O": 0.77}, "r²SCAN": {"Hg": 0.23, "Mg": 0.0, "O": 0.77}, "PBEsol": {"Hg": 0.22, "Mg": 0.01, "O": 0.77}}, "isotopes": {"¹⁹⁹Hg": {"I": "1/2", "γ/2π_MHz/T": 7.712, "natural_abundance_percent": 16.87, "tests_on_radicals": {"with s-like spin": {"all_electron_a_in_HSE06_MHz": 6331, "VASP's_error_percent": {"HSE06": 7, "r²SCAN": 8, "PBEsol": 13}}, "VASP's_error_in_b_in_HSE06_percent": 9}}, "¹⁷O": {"I": "5/2", "γ/2π_MHz/T": -5.774, "Q_barn": -0.0256, "natural_abundance_percent": 0.038, "tests_on_radicals": {"with s-like spin": {"all_electron_a_in_HSE06_MHz": -275, "VASP's_error_percent": {"HSE06": 3, "r²SCAN": 15, "PBEsol": 6}}, "with pure p spin": {"all_electron_a_in_HSE06_MHz": -58.8, "VASP's_error_percent": {"HSE06": 5, "r²SCAN": 69, "PBEsol": 19}}, "VASP's_error_in_b_in_HSE06_percent": 2}}, "²⁵Mg": {"I": "5/2", "γ/2π_MHz/T": -2.608, "Q_barn": 0.199, "natural_abundance_percent": 10.0, "tests_on_radicals": {"with s-like spin": {"all_electron_a_in_HSE06_MHz": -177, "VASP's_error_percent": {"HSE06": 0, "r²SCAN": -6, "PBEsol": 0}}, "VASP's_error_in_b_in_HSE06_percent": 1}}}, "about_the_shells": "No symmetry was imposed on the runs. The approximate point group has those of the crystal's operations that keep the nearby atoms within 0.07 Å (0.2 Å in a flexible network, if its bonds match), and the main spins and their couplings within 15%, in HSE06 or on a mesh if one was run. Spins and tensors are averaged over it, since the supercell and its k-point often have less symmetry than the defect. Where they split like nuclei by more than that, the group found is too low. A shell is the nuclei of one element that lie about as far from the defect's middle and whose principal values match within about 5% of the largest, by symmetry or by chance. Its values are their mean, and its place, neighbours and axis are those of one of them. Only the defect's own atoms, those with the most spin and the most strongly coupled are given, and none that lies nearly as close to the defect's image in the next cell. The values are for one frozen structure, whose spin can be gathered on fewer atoms than ESR finds. A real centre that hops or tunnels between like distortions shows their average, and one on another of the host's sites may differ.", "approximate_point_group": "D4h", "shells": [{"nucleus": "¹⁹⁹Hg", "count": 1, "role": "the defect's own and the one with the most spin in HSE06", "place_Å": "0.00 0.00 0.00", "neighbours": "6 O at 2.17 to 2.29 Å", "spin_on_each_atom": {"HSE06": 0.233, "DD-PBE0": 0.237, "r²SCAN": 0.228, "PBEsol": 0.224}, "spin_in_its_sphere_in_HSE06": {"s": -0.028, "p": -0.024, "d": 0.267}, "isotropic_a_MHz": {"HSE06": -1880, "DD-PBE0": -2216, "r²SCAN": -1289, "PBEsol": -680}, "axial_b_MHz": {"HSE06": -138, "DD-PBE0": -139, "r²SCAN": -134, "PBEsol": -135}, "principal_values_in_HSE06_MHz": [-2155, -1742, -1742], "axis_of_b_in_HSE06": "0.00 0.00 1.00"}, {"nucleus": "¹⁷O", "count": 4, "place_Å": "-2.17 0.00 0.00", "from_the_nearest_atom_with_the_most_spin_Å": 2.17, "neighbours": "5 Mg at 2.09 to 2.17 Å and 1 Hg at 2.17 Å", "spin_on_each_atom": {"HSE06": 0.184, "DD-PBE0": 0.189, "r²SCAN": 0.175, "PBEsol": 0.163}, "spin_in_its_sphere_in_HSE06": {"s": 0.006, "p": 0.164}, "isotropic_a_MHz": {"HSE06": -37.3, "DD-PBE0": -41.3, "r²SCAN": -44.6, "PBEsol": -27.3}, "core's_part_of_a_in_HSE06_MHz": 26.6, "axial_b_MHz": {"HSE06": -31.6, "DD-PBE0": -32.7, "r²SCAN": -29.5, "PBEsol": -26.5}, "principal_values_in_HSE06_MHz": [-101, -5.85, -5.54], "axis_of_b_in_HSE06": "1.00 0.00 0.00", "quadrupole_coupling_eQVzz/h_MHz": {"HSE06": -5.87, "DD-PBE0": -5.98, "r²SCAN": -5.56, "PBEsol": -5.31}, "η_in_HSE06": 0.0}, {"nucleus": "¹⁷O", "count": 2, "place_Å": "0.00 0.00 2.29", "from_the_nearest_atom_with_the_most_spin_Å": 2.29, "neighbours": "5 Mg at 1.99 to 2.12 Å and 1 Hg at 2.29 Å", "spin_on_each_atom": {"HSE06": -0.017, "DD-PBE0": -0.02, "r²SCAN": -0.015, "PBEsol": -0.009}, "spin_in_its_sphere_in_HSE06": {"s": -0.001, "p": -0.014}, "isotropic_a_MHz": {"HSE06": 11.5, "DD-PBE0": 13.6, "r²SCAN": 9.87, "PBEsol": 5.14}, "core's_part_of_a_in_HSE06_MHz": -2.32, "axial_b_MHz": {"HSE06": 2.1, "DD-PBE0": 2.4, "r²SCAN": 1.77, "PBEsol": 0.95}, "principal_values_in_HSE06_MHz": [15.7, 9.41, 9.41], "axis_of_b_in_HSE06": "0.00 0.00 1.00", "quadrupole_coupling_eQVzz/h_MHz": {"HSE06": -1.05, "DD-PBE0": -1.0, "r²SCAN": -1.06, "PBEsol": -1.17}, "η_in_HSE06": 0.0}, {"nucleus": "²⁵Mg", "count": 4, "place_Å": "0.00 4.26 0.00", "from_the_nearest_atom_with_the_most_spin_Å": 4.26, "neighbours": "6 O at 2.05 to 2.10 Å", "spin_on_each_atom": {"HSE06": 0.006, "DD-PBE0": 0.006, "r²SCAN": 0.007, "PBEsol": 0.007}, "spin_in_its_sphere_in_HSE06": {"p": 0.002, "d": 0.001}, "isotropic_a_MHz": {"HSE06": -0.77, "DD-PBE0": -0.79, "r²SCAN": -0.87, "PBEsol": -1.0}, "axial_b_MHz": {"HSE06": -0.47, "DD-PBE0": -0.47, "r²SCAN": -0.47, "PBEsol": -0.41}, "principal_values_in_HSE06_MHz": [-1.71, -0.31, -0.3], "axis_of_b_in_HSE06": "0.00 1.00 0.00", "quadrupole_coupling_eQVzz/h_MHz": {"HSE06": 0.88, "DD-PBE0": 0.93, "r²SCAN": 0.67, "PBEsol": 0.67}}, {"nucleus": "²⁵Mg", "count": 4, "place_Å": "2.14 2.14 0.00", "from_the_nearest_atom_with_the_most_spin_Å": 3.03, "neighbours": "6 O at 2.06 to 2.14 Å", "spin_on_each_atom": {"HSE06": -0.004, "DD-PBE0": -0.004, "r²SCAN": -0.003, "PBEsol": -0.002}, "spin_in_its_sphere_in_HSE06": {"p": -0.001}, "isotropic_a_MHz": {"HSE06": 1.02, "DD-PBE0": 1.06, "r²SCAN": 0.98, "PBEsol": 0.94}, "axial_b_MHz": {"HSE06": 0.07, "DD-PBE0": 0.07, "r²SCAN": 0.06, "PBEsol": 0.08}, "principal_values_in_HSE06_MHz": [1.17, 0.99, 0.91], "axis_of_b_in_HSE06": "0.00 0.00 1.00", "quadrupole_coupling_eQVzz/h_MHz": {"HSE06": 1.89, "DD-PBE0": 1.92, "r²SCAN": 1.89, "PBEsol": 1.73}, "η_in_HSE06": 0.67}, {"nucleus": "²⁵Mg", "count": 2, "place_Å": "0.00 0.00 4.28", "from_the_nearest_atom_with_the_most_spin_Å": 4.28, "neighbours": "6 O at 1.99 to 2.12 Å", "spin_on_each_atom": {"HSE06": -0.001, "DD-PBE0": -0.001, "r²SCAN": -0.001, "PBEsol": -0.001}, "isotropic_a_MHz": {"HSE06": 0.53, "DD-PBE0": 0.56, "r²SCAN": 0.46, "PBEsol": 0.35}, "axial_b_MHz": {"HSE06": 0.02, "DD-PBE0": 0.03, "r²SCAN": 0.02, "PBEsol": 0.0}, "principal_values_in_HSE06_MHz": [0.57, 0.51, 0.51], "quadrupole_coupling_eQVzz/h_MHz": {"HSE06": -6.65, "DD-PBE0": -6.67, "r²SCAN": -6.78, "PBEsol": -6.16}, "η_in_HSE06": 0.0}], "agreement_between_methods": {"about": "Each is against HSE06. The overlap is 1 − Σ|s − s′|/Σ(|s| + |s′|) over all atoms, and is 1 where their spins are the same. The counts and the mean are over the shells above that have a principal value of 5 MHz or more in HSE06, and the mean is of the changes' sizes, in the principal value whose axis lies nearest to that of HSE06's largest.", "DD-PBE0": {"overlap_of_the_atoms'_spins": 0.98, "shells_with_the_same_sign_of_a": "3 of 3", "same_strongest_shell": true, "mean_change_in_the_largest_principal_value_percent": 13}, "r²SCAN": {"overlap_of_the_atoms'_spins": 0.96, "shells_with_the_same_sign_of_a": "3 of 3", "same_strongest_shell": true, "mean_change_in_the_largest_principal_value_percent": 15}, "PBEsol": {"overlap_of_the_atoms'_spins": 0.92, "shells_with_the_same_sign_of_a": "3 of 3", "same_strongest_shell": true, "mean_change_in_the_largest_principal_value_percent": 44}}, "host_crystal": {"space_group": "Fm-3m", "primitive_cell_Å": ["2.1019 -2.1019 0.0000", "-2.1019 0.0000 -2.1019", "2.1019 2.1019 0.0000"], "supercell_matrix": [[1, 4, 5], [-1, -2, 3], [3, -2, -1]], "nearest_image_Å": 12.6}, "run_times": ["a rough start in PBEsol or PBEsol+U, an HSE06 relaxation, and the couplings in HSE06 and then in the three other methods, in VASP (160 atoms): 4,101 s on 16 vCPUs (Intel Xeon)."]}